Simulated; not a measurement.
{"formula": "YZr2Cu4Si4", "space_group": "Immm", "property": "Bader charges", "method": {"name": "r²SCAN, with Bader's analysis of the density", "program": "our DFT code", "known_error": "In our tests on over 100 crystals, our DFT code's and VASP's mean charges of an element differed by 0.01 e in the median, and by about 0.3 e at most, in perchlorates, where our DFT code's match a calculation with all the electrons."}, "notes": ["Sites are numbered by element in the order of the structure's list, and are given only where an element's atoms differ by 0.05 e or more.", "A Bader charge is not an oxidation state: in a salt it's usually smaller, and in an alloy it also counts how the atoms share the space.", "Our own script averages the atoms' charges, and gives any maximum of the density on a bond between two like atoms of a non-metal or metalloid to those atoms.", "Electrons between the atoms, as in an electride, count as an atom's unless the density has a maximum there."], "values": {"mean_charges_e": {"Y": 1.6, "Zr": 1.55, "Cu": -0.35, "Si": -0.82}, "charges_of_unlike_sites_e": {"Si1": -1.07, "Si2": -0.57}, "mean_basin_volumes_Å3": {"Y": 14.7, "Zr": 14.0, "Cu": 13.7, "Si": 18.2}}, "structure": {"cell": {"a": 3.954, "b": 6.523, "c": 13.18}, "sites": [["Y", "2a", 0, 0, 0], ["Zr", "4j", 0.5, 0, 0.3752], ["Cu", "8l", 0, 0.3081, 0.3285], ["Si", "4h", 0, 0.1827, 0.5], ["Si", "4i", 0, 0, 0.2199]], "relaxed_in": "r²SCAN", "starting_structure": "a calculated one from the Open Quantum Materials Database"}, "ground_state": {"method": "r²SCAN", "program": "our DFT code", "energy_above_hull_meV_per_atom": 42, "magnetic_order": "none"}, "run_times": {"this_property": ["Our DFT code, r²SCAN single point with Bader charges (11 atoms, 540 k-points): 42 s on 4 vCPUs (AMD EPYC)."]}}